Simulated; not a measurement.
{"material": "Ca₅Sb₃ on α-Ga₂O₃(0001)", "family": "contacts to zinc oxide and gallium oxide", "design": {"semiconductor": "alpha-Ga2O3", "face": "(0001)", "contact": "Ca5Sb3"}, "name": "Ca₅Sb₃ on α-Ga₂O₃(0001)", "semiconductor": "alpha-Ga2O3", "semiconductor_face": "(0001)", "contact": "Ca5Sb3", "contact_structure": "relaxed from COD 4002403", "contact_space_group": "P6_3/mcm", "spin": "none, so any magnetic order is left out", "terminating_element": null, "segregated_element": null, "method": "Periodic cells of alternating semiconductor and contact, each with two interfaces and its own orientation of the contact, which takes the strain. The learned potential PET-MAD chose each cell's endings and arrangement. Our DFT code then relaxed all but the semiconductor's middle in r²SCAN (PAW, 480 eV). A barrier joins r²SCAN's Fermi level to the bulk's HSE06 band edges through the electrostatic potential in that middle, with spin–orbit coupling in the valence edge. It and the interface energy are means of the cell's two interfaces. The interface energy is against the bulk semiconductor and the strained contact, whose strain energy is the learned potential's, at the chemical potentials given, which are in the middle of any range that is left free, and against the pure element for any added atoms. That with no reservoir has each cell at the potentials that favour it least, of those that the two crystals allow. A relaxation has settled once its forces are under 0.12 eV/Å and the next step promises under 0.03 eV, or once they are under 0.35 eV/Å and two steps have gained under 0.03 eV.", "check_against_measurements": {"summary": "This method failed its comparison with measurements on such contacts. Against published electron barriers of 28 contacts on ZnO and β-Ga₂O₃, it was 0.57 eV off (root mean square), and 0.28 eV too low on average. The difference between two contacts was 0.75 eV off, which is worse than the 0.25 eV of predicting none, as it makes barriers vary with the metal far more than measured ones do. Compounds and interface energies are unchecked. That comparison came before the search was made to favour stoichiometric faces, and a rerun of most of its cases was still worse than predicting none. The calculated gaps of ZnO and β-Ga₂O₃ are only 2.50 and 4.19 eV, against a measured 3.35 (as quoted in Allen's thesis, University of Canterbury, 2008) and 4.88 (as quoted by Mock et al., Physical Review B 96, 245205, 2017), so hole barriers are probably too low. So these values are this method's, and aren't known to be a real contact's.", "properties": {}}, "notes": ["every interface is clean and at 0 K; the search lets the outer 3 to 4 Å of each crystal mix, which for a reactive metal can take up most or all of the contact, as that may be only 11 Å thick", "the search is short and can miss the lowest arrangement, and the barriers have no image lowering or band bending", "the k-mesh is shifted to leave out the zone's centre, so states at a band's very edge aren't sampled; a negative barrier means that the Fermi level lies in the band, and its size is rough", "VASP supplied the band edges' small steps from the k-mesh to the true extrema, and the spin–orbit shift", "in choosing the cells, any more or less O than a stoichiometric face has was priced at whichever end of the semiconductor's range of chemical potentials favours it least"], "caution": "Some of these results are doubtful; see the notes after them.", "electron_barrier_eV": 0.63, "hole_barrier_eV": 3.99, "hse06_band_gap_eV": 4.62, "interface_energy_J_per_m2": -0.7, "interface_energy_with_no_reservoir_J_per_m2": -0.47, "values_are": "means over the cells", "cells_without_a_result": 0, "barrier_standard_error_eV": 0.27, "barrier_standard_error_is": "from the 0.27 eV by which such a contact's cells usually scatter", "chemical_potentials_against_the_elements_eV": {"Ga": -2.59, "O": -1.72, "Ca": -0.94, "Sb": -1.56}, "cells": [{"contact_face": "(0001)", "contact_strains_percent": [-4.7, -4.7], "area_angstrom2": 64.5, "formula": "Ca28Ga66O99Sb18", "electron_barrier_eV": 0.63, "hole_barrier_eV": 3.99, "interface_energy_J_per_m2": -0.7, "k_mesh": [4, 4, 1], "largest_force_eV_per_angstrom": 0.086, "relaxation_settled": true, "thickest_mixed_layer_angstrom": 0.0, "contact_atoms": 46, "contact_atoms_over_3.6_angstrom_from_the_semiconductors": 34, "structure_from_the_learned_potential": {"lattice_angstrom": [[0.0, 8.633, 0.0], [-7.476, -4.317, 0.0], [-0.245, -3.097, 47.889]], "species": ["Ca", "Ca", "Sb", "Sb", "Sb", "Ca", "Ca", "Ca", "Ga", "Ga", "Ga", "O", "O", "O", "O", "O", "O", "O", "O", "O", "Ga", "Ga", "Ga", "Ga", "Ga", "Ga", "O", "O", "O", "O", "O", "O", "O", "O", "O", "Ga", "Ga", "Ga", "Ga", "Ga", "Ga", "O", "O", "O", "O", "O", "O", "O", "O", "O", "Ga", "Ga", "Ga", "Ga", "Ga", "Ga", "O", "O", "O", "O", "O", "O", "O", "O", "O", "Ga", "Ga", "Ga", "Ga", "Ga", "Ga", "O", "O", "O", "O", "O", "O", "O", "O", "O", "Ga", "Ga", "Ga", "Ga", "Ga", "Ga", "O", "O", "O", "O", "O", "O", "O", "O", "O", "Ga", "Ga", "Ga", "Ga", "Ga", "Ga", "O", "O", "O", "O", "O", "O", "O", "O", "O", "Ga", "Ga", "Ga", "Ga", "Ga", "Ga", "O", "O", "O", "O", "O", "O", "O", "O", "O", "Ga", "Ga", "Ga", "Ga", "Ga", "Ga", "O", "O", "O", "O", "O", "O", "O", "O", "O", "Ga", "Ga", "Ga", "Ga", "Ga", "Ga", "O", "O", "O", "O", "O", "O", "O", "O", "O", "Ga", "Ga", "Ga", "Ga", "Ga", "Ga", "O", "O", "O", "O", "O", "O", "O", "O", "O", "Ga", "Ga", "Ga", "Ca", "Ca", "Ca", "Sb", "Sb", "Sb", "Ca", "Ca", "Ca", "Ca", "Sb", "Sb", "Sb", "Ca", "Ca", "Ca", "Ca", "Sb", "Ca", "Sb", "Sb", "Ca", "Ca", "Ca", "Ca", "Ca", "Sb", "Sb", "Sb", "Ca", "Ca", "Ca", "Ca", "Sb", "Ca", "Sb", "Sb", "Ca"], "cartesian_positions_angstrom": [[-0.02, 5.777, -15.879], [-4.942, -2.86, -15.892], [-2.493, 4.397, -14.507], [-7.38, 4.266, -14.469], [-5.113, -0.066, -14.395], [-2.498, -1.372, -13.032], [-4.917, 2.84, -13.029], [-0.075, 2.825, -13.037], [-5.008, -0.011, -11.767], [-2.491, 4.346, -11.818], [-7.45, 4.298, -11.797], [-6.503, 2.808, -11.261], [-1.674, 5.908, -11.269], [-4.025, -1.489, -11.251], [-6.664, -2.748, -11.264], [-6.777, -0.095, -11.248], [-4.254, 4.236, -11.271], [-1.562, 2.838, -11.27], [-4.169, 1.555, -11.244], [-1.75, -0.066, -11.269], [-4.984, -2.883, -10.342], [-7.48, 1.439, -10.338], [-2.486, 1.441, -10.336], [-2.492, 7.194, -9.859], [-4.982, 2.87, -9.856], [-7.475, -1.435, -9.859], [-3.455, 5.752, -9.008], [-5.745, -1.556, -9.006], [-0.77, 4.434, -9.005], [-5.747, 4.428, -9.01], [-5.948, 1.433, -9.004], [-0.762, 7.082, -9.008], [-0.961, 1.444, -9.009], [-3.251, 0.114, -9.003], [-3.256, 2.76, -9.0], [-4.982, -0.002, -8.126], [-7.475, 4.318, -8.13], [-2.493, 4.316, -8.128], [0.001, 5.753, -7.534], [-4.983, -2.877, -7.537], [-2.493, 1.439, -7.533], [-4.224, -1.31, -6.749], [-6.72, -3.005, -6.75], [-4.006, 4.313, -6.75], [-6.496, -0.006, -6.747], [-1.733, 3.006, -6.748], [-1.736, 5.63, -6.748], [-6.717, 3.006, -6.751], [-1.512, -0.003, -6.751], [-4.229, 1.311, -6.746], [-0.0, 2.876, -5.898], [-2.492, -1.439, -5.898], [-4.985, 2.878, -5.899], [-4.985, -0.0, -5.291], [-7.476, -4.317, -5.294], [-2.492, 4.316, -5.292], [-3.244, -0.127, -4.502], [-0.759, 1.568, -4.502], [-3.471, 2.874, -4.502], [-5.737, 4.19, -4.502], [-3.252, 5.886, -4.501], [-5.963, -1.444, -4.503], [-0.753, 4.19, -4.501], [-5.745, 1.57, -4.502], [-0.978, 7.19, -4.503], [-2.492, 1.439, -3.657], [-4.984, -2.878, -3.657], [0.0, 5.755, -3.657], [0.0, 2.878, -3.064], [-2.492, -1.439, -3.064], [-4.984, 2.878, -3.064], [-6.72, 0.128, -2.24], [-1.736, 2.75, -2.24], [-6.498, -2.878, -2.24], [-1.736, 0.128, -2.24], [-4.228, -1.567, -2.24], [-1.513, 5.755, -2.24], [-4.228, 4.445, -2.24], [-6.72, 2.75, -2.24], [-4.005, 1.439, -2.24], [-4.984, 0.0, -1.417], [-7.476, -4.316, -1.417], [-2.492, 4.316, -1.417], [-2.492, 1.439, -0.823], [-4.984, 5.755, -0.823], [-7.476, 1.439, -0.823], [-0.757, 1.311, 0.0], [-5.741, -1.311, 0.0], [-0.979, 4.316, 0.0], [-3.249, 5.627, 0.0], [-0.757, 7.322, 0.0], [-3.471, 0.0, 0.0], [-5.741, 1.311, 0.0], [-3.249, 3.006, 0.0], [-5.963, 4.316, 0.0], [0.0, 2.878, 0.823], [-2.492, -1.439, 0.823], [-4.984, 2.878, 0.823], [-4.984, 0.0, 1.417], [-7.476, -4.316, 1.417], [-2.492, 4.316, 1.417], [-4.228, 1.567, 2.24], [-6.72, -0.128, 2.24], [-4.005, -1.439, 2.24], [-6.72, -2.75, 2.24], [-1.736, -0.128, 2.24], [-6.498, 2.878, 2.24], [-1.736, 5.884, 2.24], [-4.228, 4.188, 2.24], [-1.513, 2.878, 2.24], [-2.492, 1.439, 3.064], [-4.984, -2.878, 3.064], [0.0, 5.755, 3.064], [0.0, 2.878, 3.657], [-2.492, -1.439, 3.657], [-4.984, 2.878, 3.657], [-5.744, -1.569, 4.502], [-3.245, 0.127, 4.503], [-5.963, 1.444, 4.502], [-0.76, 7.064, 4.503], [-5.737, 4.443, 4.503], [-0.978, 1.443, 4.502], [-3.252, 2.748, 4.502], [-0.753, 4.443, 4.504], [-3.47, 5.759, 4.503], [-4.985, 0.0, 5.292], [-7.476, -4.316, 5.292], [-2.492, 4.316, 5.293], [-2.491, 1.441, 5.898], [-4.983, -2.877, 5.898], [-0.0, 5.757, 5.898], [-6.498, 0.004, 6.748], [-4.227, -1.31, 6.746], [-1.512, 0.003, 6.748], [-6.719, 3.006, 6.749], [-4.005, 4.319, 6.751], [-1.734, 5.626, 6.751], [-1.735, 3.006, 6.75], [-4.224, 1.311, 6.749], [-6.715, -3.007, 6.749], [-2.491, -1.437, 7.533], [0.002, 2.878, 7.534], [-4.984, 2.877, 7.538], [-4.982, 0.002, 8.126], [-2.493, 4.318, 8.13], [-7.475, 4.315, 8.126], [-3.261, 5.873, 9.008], [-3.253, -0.116, 9.001], [-0.962, 7.19, 9.004], [-5.945, -1.432, 9.003], [-0.767, 4.201, 9.009], [-0.758, 1.553, 9.004], [-3.451, 2.877, 9.011], [-5.746, 4.199, 9.008], [-5.745, 1.554, 9.006], [-4.986, -2.874, 9.858], [-2.487, 1.435, 9.857], [0.002, 5.756, 9.858], [-2.494, 7.191, 10.334], [-7.474, -1.435, 10.336], [-4.978, 2.877, 10.342], [-1.56, 5.798, 11.266], [-1.753, 0.072, 11.244], [-4.167, -1.544, 11.267], [-4.252, 4.398, 11.265], [-4.03, 1.487, 11.266], [-6.497, -2.812, 11.245], [-6.772, 0.09, 11.263], [-6.664, 2.741, 11.25], [-1.671, 2.722, 11.264], [-7.453, -4.302, 11.763], [-5.01, 0.016, 11.805], [-2.487, 4.286, 11.804], [-4.902, 5.796, 13.033], [-0.06, 5.796, 13.032], [-2.49, 1.365, 13.03], [-5.073, 0.053, 14.482], [-2.488, 4.213, 14.483], [-7.353, -4.244, 14.393], [-4.99, 2.859, 15.878], [-0.018, 2.878, 15.883], [-4.617, -0.318, 17.644], [-0.664, -0.386, 17.266], [-5.509, 5.453, 17.949], [-7.205, 1.214, 18.233], [-2.55, 1.785, 18.224], [-2.586, 4.794, 17.65], [-5.106, 3.065, 19.948], [-7.366, -1.634, 19.952], [-2.62, 0.822, 21.285], [-2.637, 3.832, 21.931], [-0.588, 5.944, 21.321], [-5.461, 0.109, 21.947], [-7.242, 4.455, 22.106], [-4.595, 5.973, 22.766], [-0.292, 3.064, 23.944], [-4.952, 2.538, 23.948], [-4.671, -0.34, 26.554], [-0.652, -0.367, 25.128], [-5.478, 5.463, 25.781], [-7.26, 1.181, 25.918], [-2.609, 1.768, 25.986], [-2.624, 4.79, 26.614], [-5.372, 2.914, 27.936], [-7.599, -1.758, 27.943], [-2.663, 0.818, 30.104], [-2.692, 3.838, 29.672], [-0.65, 5.94, 30.364], [-5.537, 0.08, 29.653], [-7.207, 4.465, 29.935], [-4.584, 5.996, 30.637]]}, "structure_relaxed_in_r2scan": {"lattice_angstrom": [[0.0, 8.633, 0.0], [-7.476, -4.317, 0.0], [-0.139, -3.042, 47.708]], "species": ["Ca", "Ca", "Sb", "Sb", "Sb", "Ca", "Ca", "Ca", "Ga", "Ga", "Ga", "O", "O", "O", "O", "O", "O", "O", "O", "O", "Ga", "Ga", "Ga", "Ga", "Ga", "Ga", "O", "O", "O", "O", "O", "O", "O", "O", "O", "Ga", "Ga", "Ga", "Ga", "Ga", "Ga", "O", "O", "O", "O", "O", "O", "O", "O", "O", "Ga", "Ga", "Ga", "Ga", "Ga", "Ga", "O", "O", "O", "O", "O", "O", "O", "O", "O", "Ga", "Ga", "Ga", "Ga", "Ga", "Ga", "O", "O", "O", "O", "O", "O", "O", "O", "O", "Ga", "Ga", "Ga", "Ga", "Ga", "Ga", "O", "O", "O", "O", "O", "O", "O", "O", "O", "Ga", "Ga", "Ga", "Ga", "Ga", "Ga", "O", "O", "O", "O", "O", "O", "O", "O", "O", "Ga", "Ga", "Ga", "Ga", "Ga", "Ga", "O", "O", "O", "O", "O", "O", "O", "O", "O", "Ga", "Ga", "Ga", "Ga", "Ga", "Ga", "O", "O", "O", "O", "O", "O", "O", "O", "O", "Ga", "Ga", "Ga", "Ga", "Ga", "Ga", "O", "O", "O", "O", "O", "O", "O", "O", "O", "Ga", "Ga", "Ga", "Ga", "Ga", "Ga", "O", "O", "O", "O", "O", "O", "O", "O", "O", "Ga", "Ga", "Ga", "Ca", "Ca", "Ca", "Sb", "Sb", "Sb", "Ca", "Ca", "Ca", "Ca", "Sb", "Sb", "Sb", "Ca", "Ca", "Ca", "Ca", "Sb", "Ca", "Sb", "Sb", "Ca", "Ca", "Ca", "Ca", "Ca", "Sb", "Sb", "Sb", "Ca", "Ca", "Ca", "Ca", "Sb", "Ca", "Sb", "Sb", "Ca"], "cartesian_positions_angstrom": [[-0.078, 5.762, -15.93], [-4.898, -2.902, -15.955], [-2.496, 4.329, -14.464], [-7.409, 4.286, -14.458], [-5.071, -0.048, -14.411], [-2.494, -1.393, -13.04], [-4.929, 2.846, -13.035], [-0.063, 2.841, -13.043], [-4.996, -0.007, -11.808], [-2.493, 4.339, -11.845], [-7.459, 4.306, -11.831], [-6.514, 2.827, -11.221], [-1.685, 5.898, -11.214], [-4.029, -1.481, -11.214], [-6.672, -2.754, -11.22], [-6.755, -0.09, -11.211], [-4.247, 4.229, -11.212], [-1.552, 2.848, -11.209], [-4.176, 1.556, -11.203], [-1.747, -0.076, -11.223], [-4.984, -2.881, -10.331], [-7.478, 1.44, -10.328], [-2.487, 1.441, -10.324], [-2.49, 7.194, -9.872], [-4.981, 2.877, -9.87], [-7.479, -1.435, -9.873], [-3.458, 5.764, -8.963], [-5.754, -1.56, -8.968], [-0.757, 4.433, -8.961], [-5.741, 4.43, -8.966], [-5.949, 1.446, -8.964], [-0.767, 7.077, -8.965], [-0.964, 1.449, -8.964], [-3.244, 0.111, -8.964], [-3.262, 2.755, -8.957], [-4.983, -0.001, -8.138], [-7.476, 4.318, -8.137], [-2.492, 4.318, -8.137], [0.001, 5.755, -7.539], [-4.983, -2.877, -7.541], [-2.492, 1.441, -7.537], [-4.23, -1.31, -6.72], [-6.717, -3.008, -6.719], [-4.005, 4.32, -6.718], [-6.496, 0.003, -6.718], [-1.737, 3.006, -6.717], [-1.733, 5.626, -6.718], [-6.722, 3.006, -6.718], [-1.512, 0.004, -6.718], [-4.226, 1.308, -6.718], [0.001, 2.878, -5.902], [-2.492, -1.438, -5.902], [-4.984, 2.878, -5.902], [-4.984, 0.0, -5.302], [-7.476, -4.317, -5.302], [-2.492, 4.317, -5.302], [-3.248, -0.128, -4.48], [-0.756, 1.568, -4.48], [-3.471, 2.878, -4.479], [-5.74, 4.188, -4.48], [-3.248, 5.885, -4.479], [-5.963, -1.439, -4.48], [-0.756, 4.188, -4.479], [-5.741, 1.568, -4.479], [-0.979, 7.194, -4.48], [-2.492, 1.439, -3.657], [-4.984, -2.878, -3.657], [0.0, 5.755, -3.657], [0.0, 2.878, -3.064], [-2.492, -1.439, -3.064], [-4.984, 2.878, -3.064], [-6.72, 0.128, -2.24], [-1.736, 2.75, -2.24], [-6.498, -2.878, -2.24], [-1.736, 0.128, -2.24], [-4.228, -1.567, -2.24], [-1.513, 5.755, -2.24], [-4.228, 4.445, -2.24], [-6.72, 2.75, -2.24], [-4.005, 1.439, -2.24], [-4.984, 0.0, -1.417], [-7.476, -4.316, -1.417], [-2.492, 4.316, -1.417], [-2.492, 1.439, -0.823], [-4.984, 5.755, -0.823], [-7.476, 1.439, -0.823], [-0.757, 1.311, 0.0], [-5.741, -1.311, 0.0], [-0.979, 4.316, 0.0], [-3.249, 5.627, 0.0], [-0.757, 7.322, 0.0], [-3.471, 0.0, 0.0], [-5.741, 1.311, 0.0], [-3.249, 3.006, 0.0], [-5.963, 4.316, 0.0], [0.0, 2.878, 0.823], [-2.492, -1.439, 0.823], [-4.984, 2.878, 0.823], [-4.984, 0.0, 1.417], [-7.476, -4.316, 1.417], [-2.492, 4.316, 1.417], [-4.228, 1.567, 2.24], [-6.72, -0.128, 2.24], [-4.005, -1.439, 2.24], [-6.72, -2.75, 2.24], [-1.736, -0.128, 2.24], [-6.498, 2.878, 2.24], [-1.736, 5.884, 2.24], [-4.228, 4.188, 2.24], [-1.513, 2.878, 2.24], [-2.492, 1.439, 3.064], [-4.984, -2.878, 3.064], [0.0, 5.755, 3.064], [0.0, 2.878, 3.657], [-2.492, -1.439, 3.657], [-4.984, 2.878, 3.657], [-5.742, -1.569, 4.481], [-3.249, 0.128, 4.481], [-5.964, 1.439, 4.481], [-0.758, 7.065, 4.482], [-5.742, 4.444, 4.481], [-0.98, 1.439, 4.481], [-3.25, 2.748, 4.481], [-0.757, 4.445, 4.481], [-3.472, 5.755, 4.481], [-4.986, -0.001, 5.304], [-7.478, -4.317, 5.304], [-2.493, 4.316, 5.305], [-2.494, 1.438, 5.904], [-4.986, -2.88, 5.904], [-0.003, 5.754, 5.904], [-6.501, -0.004, 6.722], [-4.229, -1.311, 6.72], [-1.515, -0.005, 6.721], [-6.721, 3.006, 6.723], [-4.007, 4.311, 6.724], [-1.741, 5.625, 6.722], [-1.737, 3.006, 6.722], [-4.233, 1.31, 6.722], [-6.724, -3.008, 6.722], [-2.496, -1.441, 7.541], [-0.003, 2.875, 7.543], [-4.988, 2.875, 7.545], [-4.988, -0.002, 8.141], [-2.498, 4.314, 8.142], [-7.48, 4.312, 8.14], [-3.27, 5.874, 8.969], [-3.252, -0.117, 8.964], [-0.971, 7.18, 8.969], [-5.956, -1.447, 8.967], [-0.763, 4.2, 8.97], [-0.773, 1.555, 8.969], [-3.462, 2.866, 8.972], [-5.745, 4.2, 8.972], [-5.758, 1.556, 8.969], [-4.991, -2.879, 9.878], [-2.497, 1.432, 9.876], [-0.006, 5.75, 9.877], [-2.502, 7.186, 10.329], [-7.483, -1.441, 10.334], [-4.986, 2.872, 10.337], [-1.56, 5.786, 11.226], [-1.759, 0.075, 11.209], [-4.187, -1.554, 11.219], [-4.253, 4.397, 11.226], [-4.039, 1.472, 11.226], [-6.519, -2.833, 11.217], [-6.761, 0.086, 11.224], [-6.678, 2.744, 11.217], [-1.69, 2.734, 11.227], [-7.472, -4.315, 11.812], [-5.009, 0.005, 11.851], [-2.498, 4.291, 11.847], [-4.931, 5.784, 13.048], [-0.052, 5.775, 13.046], [-2.5, 1.376, 13.044], [-5.026, 0.004, 14.481], [-2.509, 4.259, 14.479], [-7.4, -4.275, 14.414], [-4.994, 2.804, 15.957], [-0.028, 2.908, 15.952], [-4.518, -0.428, 18.043], [-0.788, -0.44, 17.371], [-5.629, 5.384, 17.901], [-7.126, 1.138, 18.103], [-2.584, 1.906, 18.105], [-2.628, 4.944, 17.861], [-5.132, 3.044, 19.918], [-7.435, -1.648, 19.918], [-2.602, 0.753, 21.136], [-2.627, 3.791, 21.833], [-0.66, 5.996, 21.141], [-5.488, 0.141, 21.799], [-7.244, 4.454, 22.096], [-4.563, 5.994, 22.62], [-0.291, 3.09, 23.865], [-4.929, 2.534, 23.872], [-4.595, -0.366, 26.488], [-0.658, -0.364, 25.136], [-5.443, 5.471, 25.652], [-7.204, 1.165, 25.854], [-2.588, 1.836, 26.003], [-2.596, 4.917, 26.683], [-5.326, 2.946, 27.811], [-7.495, -1.652, 27.826], [-2.558, 0.712, 29.372], [-2.614, 3.75, 29.665], [-0.692, 6.065, 30.094], [-5.55, 0.203, 29.602], [-7.065, 4.56, 29.822], [-4.438, 6.096, 30.333]]}}], "notes_on_the_results": {"notes": ["a negative interface energy may mean that the two crystals gain by reacting, or may come from where a free chemical potential was put in its range. The barrier is that of the arrangements found, and another search could give a different one", "the search could add or remove atoms at the chemical potentials given, as if from a reservoir, and the interface energy includes what that gained; had the two crystals been their only source, with pure elements left over, the same cells would give −0.47 J/m², or less if those elements reacted in turn"]}, "run_times": ["structure search with the learned potential PET-MAD (211 atoms): 530 s on 16 vCPUs (Intel Xeon).", "r²SCAN relaxation in our DFT code (211 atoms): 643 s on 16 vCPUs (Intel Xeon).", "r²SCAN single point in our DFT code (211 atoms): 631 s on 60 vCPUs (Intel Xeon)."]}